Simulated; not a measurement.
{"formula": "Cd(HF)(AsF6)2", "space_group": "P2_1/c", "property": "point defect", "of": {"defect": "In on Cd's site"}, "method": {"name": "r²SCAN supercell at one k-point, searched from several starting structures in PBEsol, corrected for its size, and set against HSE06's band edges", "program": "VASP 6.6.1, with our DFT code for the band edges and the permittivity, and pydefect 0.10.1 for the correction"}, "notes": ["Charges from +1 to −1 were calculated, in a supercell of 68 atoms whose images lie 9.3 Å apart. There, at one mean-value k-point, away from Γ, VASP relaxed eleven defect structures with PBEsol, and then, with r²SCAN, the best at each charge that the defect held. A relaxation stops, often at its first step in the second functional, once it is predicted to gain under 4 meV more in the first or 8 meV in the second, and that gain is counted. One that runs out of steps may have up to 50 meV left. The size correction (after Kumagai and Oba) uses a static permittivity taken as 4.4 to 8.2 by axis. In our DFT code's perturbation theory with r²SCAN a polar vibration is too near zero in frequency to fix the permittivity, and that vibration is taken as real and very soft.", "The remaining notes are on the crystal's structure and ground state.", "The gap of a halide in r²SCAN is typically 25 to 35% too narrow, by our tests."], "values": {"host_band_gap_eV": 6.99, "stable_charges": [1, 0, -1], "transition_levels": [{"charges": "+1/0", "above_valence_band_eV": 5.52, "below_conduction_band_eV": 1.47}, {"charges": "0/-1", "above_valence_band_eV": 5.53, "below_conduction_band_eV": 1.46}], "formation_energy_with_fermi_level_at_valence_band_top_eV": {"+1": -3.85, "0": 1.67, "-1": 7.21}, "formation_energy_with_fermi_level_in_mid_gap_eV": -0.35, "growth_for_these_energies": {"favours_the_defect": "most", "chemical_potentials_from_elements_at_0_K_eV": {"In": -4.94, "Cd": -4.22}, "in_equilibrium_with": ["solid As₂F₈ (structure by analogy)", "solid InF₃ from the Materials Project", "solid AsHF₆ from our own calculations"]}, "unpaired_electrons": {"+1": 0, "0": 1, "-1": 0}, "capture_of_a_carrier": {"charge_before": 0, "captures": "hole", "zero_phonon_line_eV": 5.52, "relaxation_energy_eV": 1.91, "mean_phonon_energy_meV": 57, "huang_rhys_factor": 33.2, "classical_barrier_to_nonradiative_capture_eV": 1.71, "emission_peak_if_radiative_eV": 3.62, "emission_width_at_300_K_eV": 0.87}}, "structure": {"cell": {"a": 9.411, "b": 9.345, "c": 10.562, "beta": 104.02}, "sites": [["Cd", "4e", 0.2571, 0.1718, 0.0111], ["As", "4e", 0.0036, 0.6252, 0.2986], ["As", "4e", 0.4919, 0.6667, 0.6766], ["H", "4e", 0.1876, 0.036, 0.5941], ["F", "4e", 0.0476, 0.2249, 0.0756], ["F", "4e", 0.0487, 0.5252, 0.176], ["F", "4e", 0.1054, 0.2588, 0.8166], ["F", "4e", 0.1063, 0.5118, 0.4203], ["F", "4e", 0.1485, 0.0214, 0.2054], ["F", "4e", 0.1502, 0.7341, 0.3126], ["F", "4e", 0.2402, 0.0773, 0.5381], ["F", "4e", 0.3452, 0.723, 0.1569], ["F", "4e", 0.3497, 0.0654, 0.8178], ["F", "4e", 0.3896, 0.5407, 0.5676], ["F", "4e", 0.3954, 0.2069, 0.2201], ["F", "4e", 0.4582, 0.5799, 0.807], ["F", "4e", 0.4621, 0.253, 0.9587]], "relaxed_in": "r²SCAN", "starting_structure": "a measured one from the Crystallography Open Database"}, "ground_state": {"method": "r²SCAN", "program": "our DFT code", "energy_above_hull_meV_per_atom": 0, "magnetic_order": "none"}, "notes_on_the_results": {"notes": ["Aligned by the mean electrostatic potential, HSE06's valence-band top lies 1.16 eV below r²SCAN's, and its conduction-band bottom 0.47 eV above r²SCAN's, whose gap is 5.35 eV with the supercell's settings. Unless it is said below, a deep level stays put while those edges move, so its depth changes by that edge's shift.", "At a charge of +1, it has 8 F at 2.15 to 2.43 Å, where Cd had 8 F at 2.26 to 2.60 Å. At a charge of 0, with one unpaired electron and 63% of the atoms' spin on one In, it has 8 F at 2.33 to 2.67 Å, where Cd had 8 F at 2.26 to 2.60 Å. At a charge of −1, it has 9 F at 2.57 to 2.94 Å, where Cd had 9 F at 2.26 to 2.87 Å, and lies 0.4 Å off the site, and 3 F atoms have moved 0.7 to 0.9 Å away from the defect's site.", "At a charge of 0 the defect can capture a hole from the valence-band top, which frees 5.52 eV. The atoms then move, by 4.9 amu^½ Å in mass-weighted distance, and give 1.91 eV to phonons, so the emission peaks at 3.62 eV. Of that relaxation, 0.64 eV is the correction for the cell's size, mostly for the ions' polarisation beyond it. The motion and its forces are only those within the cell. By the forces that set off that motion, the phonons' mean energy is 57 meV, and so the Huang–Rhys factor is 33. That makes the band 0.78 eV wide at half its height in the cold, and 0.87 eV at 300 K. The two states' parabolas cross 1.7 eV up, which is the classical barrier to capture without light. Any error in HSE06's gap passes into these energies. Stiff modes rule the phonons' mean energy, so the Huang–Rhys factor is a lower bound. The hole is taken from its band's edge, though by this method it first traps itself in this crystal, by 2.25 eV, which would lower the zero-phonon line by as much. In our tests in GaN, this method's emission peaks were 0.15 to 0.9 eV too low.", "F₂ and H₂ are taken as no richer than at 1000 K and 1 bar, and all else is at 0 K. With the Fermi level less than 3.85 eV above the valence-band top its energy is below zero, so it would form until it had pushed the Fermi level back.", "By this method, the last electron at a charge of −1 is bound hardly more deeply, if at all, than one that traps itself in the perfect crystal, which gains 1.56 eV with its self-interaction avoided. So it may belong or pass to the host, and that charge may not be stable. The charge 0 is stable by only 0.01 eV, which is within this method's error, so it may not be stable at all. Only the nearest neighbours are listed, so longer bonds may be left out. HSE06 often makes so wide a gap too narrow, by a few tenths of an eV or, in the widest, by over 2 eV, so levels may lie further from one edge or both than is given, and one just inside the true gap may be missed. The edges' error also passes into the formation energies of charged states, and of those with a shallow or localised carrier."], "on_the_method": {"known_error": "Twenty donors' levels were 0.15 eV from measured ones on average, but the seven deeper than 0.1 eV were 0.4 off and the worst 1.4; formation energies were 0.5 eV off for Schottky and Frenkel pairs, nearly all in halides, and a like calculation of neutral oxygen vacancies was 0.8 eV off."}}, "run_times": {"this_property": ["Our DFT code, r²SCAN single point (68 atoms, 12 k-points): 10 s on 16 vCPUs (AMD EPYC).", "Our DFT code, HSE06 single point with band energies (68 atoms, 6 k-points, bands at 1 k-point): 4.4 min on 32 vCPUs (Intel Xeon).", "Our DFT code, r²SCAN single point with band energies (68 atoms, 3×3×3 k-mesh, bands at 4 k-points): 13 s on 16 vCPUs (AMD EPYC).", "Our DFT code, r²SCAN DFPT Γ-point phonons, permittivity and Born charges with their ground state (68 atoms, 12 k-points, further k-points of its own for the field's response): 5.4 min on 16 vCPUs (AMD EPYC).", "pydefect, finite-size charge corrections, 12 runs: 3 to 5 s each on 4 vCPUs (AMD EPYC), summing to 48 s.", "Its runs, timed or not, include those on the perfect crystal, and any on an element, but not those behind its hull of competing phases."]}}